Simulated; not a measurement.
{"formula": "PuSBr", "space_group": "Pmmn", "property": "band gap", "method": {"name": "HSE06, without phonons or spin–orbit coupling", "program": "dft", "known_error": "We have no test on such magnets, and in our tests on four magnetic dioxides of actinides HSE06 missed the measured gap by 0.3 eV on average."}, "notes": ["Whether the gap is direct is judged in the zone of the magnetic cell, which is twice as large as the crystal's primitive cell and folds its bands.", "Spin–orbit coupling, which is left out, splits a partly filled f shell, and may change this gap markedly.", "The remaining notes are on the crystal's structure and ground state.", "A partly filled 5f shell has several states in r²SCAN, and a calculation can end in one that is up to 0.1 eV per atom above the lowest, with another gap and another ranking of the magnetic orders.", "r²SCAN puts the filled 5f levels of plutonium too high and the empty ones too low, so the real gap may be much wider than r²SCAN's.", "r²SCAN+rVV10 can choose the wrong magnetic order, or give one to a crystal that really has none."], "caution": "The crystal's structure or ground state is in some doubt; see the notes after the results.", "structure": {"origin_choice": 2, "cell": {"a": 4.287, "b": 5.427, "c": 7.749}, "sites": [["Pu", "2a", 0.25, 0.25, 0.1586], ["S", "2b", 0.25, 0.75, 0.0738], ["Br", "2b", 0.25, 0.75, 0.591]], "relaxed_in": "r²SCAN+rVV10", "starting_structure": "a calculated one, made by putting other elements into a structure from the Materials Project or the Crystallography Open Database and relaxing it with the learned potential PET-OMat"}, "values": {"band_gap_eV": 2.66, "gap_type": "indirect", "least_direct_gap_eV": 2.83, "band_gap_with_spin_orbit_eV": null}, "ground_state": {"method": "r²SCAN+rVV10", "program": "dft", "energy_above_hull_meV_per_atom": 51, "band_gap_eV": 0.72, "band_gap_with_spin_orbit_eV": 0.62, "magnetic_order": "antiferromagnetic", "kind_of_order_is_decided_in_this_method": false}, "notes_on_the_results": {"notes": ["HSE06 with spin–orbit coupling isn't set up here for magnets. The change that the coupling makes in r²SCAN+rVV10 would leave a gap of 2.57 eV, but what it does to this partly filled shell there needn't hold in HSE06.", "The remaining notes are on the crystal's structure and ground state.", "The crystal's relaxation moved far from the starting structure.", "The ground state's moments on plutonium are the spins alone, without the orbital moments that spin–orbit coupling brings. The real moments on plutonium, and their order, may be quite different, or they may vanish.", "Against the structure on which the magnetic orders were first compared, the lowest one's relaxation strains the crystal by up to 1.2% and shifts atoms by up to 0.05 Å.", "A run with spin–orbit coupling can settle in several states, so it was started both afresh and from the saved density of a run without the coupling. The start from the density gives the values with the coupling, since it ended 45 meV per Pu atom below the fresh start, which had a gap of 0.69 eV. These starts can't rule out a still lower state. Each run that read the density was on the DFT code, and its time includes a repeat of the run that saved it.", "The magnetic order is undecided, since the states that were compared may fill their orbitals differently."]}, "run_times": {"this_property": ["HSE06 single point with band energies, 2 runs (12 atoms, 18 k-points, bands at 7 k-points, spin-polarised): 3.6 to 4.4 min each on 16 vCPUs.", "PBEsol+U single point, 2 runs (12 atoms, 12 k-points, spin-polarised): 10 to 18 s each on 4 vCPUs.", "PBEsol+U search for the lowest filling of the orbitals (12 atoms, 12 k-points, spin-polarised, light settings): 29 s on 4 vCPUs (AMD EPYC).", "Together these used 2.2 vCPU-hours."]}}